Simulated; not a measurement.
{"formula": "Ca2Rh2Zn15", "space_group": "R-3m", "property": "optical response and colour of a metal", "method": {"name": "r²SCAN", "program": "dft", "known_error": "In our tests on 21 metals, its reflectance near 633 nm missed the measured one by 4 percentage points in the median, but by 19 to 28 in copper, TiN and AuAl₂, and in an earlier test by 38 in VN."}, "notes": ["The spectrum is that of independent particles, without local fields or spin–orbit coupling. The free electrons' damping isn't calculated, but taken as 0.1 eV. The transitions between bands are smeared by 0.1 eV, and their lifetimes, which would smooth peaks and dips, are left out.", "A reflectance is a flat surface's at normal incidence, and the colour is that of its mirror reflection in daylight. They and ε are means over polarisations. The film is free-standing and has that mean ε, and the sunlight is AM1.5G. The sphere is far smaller than the wavelength, and a value for a range is a mean over photon energy.", "The lowest plasmon is taken as the first energy at which ε₁ rises through zero with an ε₂ under 2, or under 5 if that zero is sharp. The strongest peak of energy loss can lie far higher. Over 8 eV ε₁ often grazes zero, so the plasmon can be many eV wide, and another zero could have counted. Its energy hasn't been tested against measurement."], "values": {"unscreened_plasma_energy_of_free_electrons_eV": 3.9, "least_unscreened_plasma_energy_over_polarisations_eV": 3.61, "polarisation_of_plasmon_and_onset": "along c", "lowest_plasmon_eV": 11.95, "interband_onset_eV": null, "reflectance_percent": {"450 nm": 63, "550 nm": 65, "633 nm": 68, "650 nm": 69}, "permittivity_at_633_nm": {"ε1": -13, "ε2": 19}, "interband_ε2": {"0.5 eV": 127, "0.75 eV": 93, "1 eV": 61, "1.25 eV": 42, "1.5 eV": 29, "2 eV": 19, "3 eV": 11, "5 eV": 5.9}, "plasmonic_quality_−ε1/ε2_at_633_nm": 0.66, "colour_CIELAB": {"L*": 85, "a*": 2, "b*": 2, "C*": 3}, "sunlight_absorbed_by_an_opaque_piece_percent": 29, "daylight_through_a_10_nm_film_percent": 23, "width_of_hyperbolic_range_eV": 0.0, "absorption_of_a_small_sphere_in_water_um2_per_um3": {"400 to 700 nm": 16, "700 to 1350 nm": 3.0}, "mean_interband_ε2_from_800_to_2500_nm": 66}, "structure": {"cell": {"a": 8.938, "c": 12.87}, "sites": [["Ca", "6c", 0, 0, 0.3367], ["Rh", "6c", 0, 0, 0.1069], ["Zn", "9d", 0.5, 0, 0.5], ["Zn", "18f", 0.2828, 0, 0], ["Zn", "18h", 0.1651, 0.8349, 0.1822]], "relaxed_in": "r²SCAN", "starting_structure": "a calculated one from the Alexandria database"}, "ground_state": {"method": "r²SCAN", "program": "dft", "energy_above_hull_meV_per_atom": 41, "magnetic_order": "none"}, "notes_on_the_results": {"notes": ["The free electrons' plasma energy is 3.90 eV (3.6 across c and 4.4 along c). The plasmon is given for light polarised along c, where the crystal conducts best. With the transitions between bands, the lowest plasmon lies at 11.95 eV, where that polarisation's ε₁ rises through zero and ε₂, with the free electrons' part, is 0.94.", "For light polarised along c, the ε₂ of the transitions between bands is already over 1 at 0.3 eV, the lowest energy that is looked at, so no onset is given. A clear window, in which it stays under 1 just above the plasmon, is looked for only where the plasmon lies under 5 eV.", "At 633 nm, depending on the polarisation, it reflects 67% across c and 71% along c, a contrast of 3 points by the unrounded values.", "The absorption of a small sphere of it in water has no strong, clear peak between 0.5 and 5 eV, but rises to 93 μm² per μm³ by 5 eV. The sphere's plasmon needs ε₁ near −3.5 and a small ε₂."]}, "run_times": {"this_property": ["r²SCAN single point with independent-particle optics (19 atoms, 200 k-points, 229 bands, k·p interpolation between the k-points): 5.5 min on 4 vCPUs (Intel Xeon)."]}}